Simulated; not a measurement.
{"formula": "Hf2(CN2)N2", "space_group": "P-3m1", "property": "effective masses", "method": {"name": "r²SCAN without spin–orbit coupling or phonons, as the bare bands' conductivity masses, averaged over each edge's carriers at 300 K", "program": "The DFT code and BoltzTraP2 26.3.1", "known_error": "In our tests against HSE06 with spin–orbit coupling, r²SCAN's mean masses were 8% off for the electrons of 12 semiconductors and 13% off for the holes of nine, which were mostly too light."}, "notes": ["A carrier's mass is the harmonic mean over directions.", "The distance to the next band is the least at one k-point, among the states within 0.1 eV of the edge.", "Coordinates of k are in the reciprocal axes of the conventional cell.", "The remaining notes are on the crystal's structure and ground state.", "The gap in r²SCAN is typically 20 to 30% too narrow, by our tests."], "structure": {"cell": {"a": 3.515, "c": 8.041}, "sites": [["Hf", "2d", "1/3", "2/3", 0.3358], ["C", "1a", 0, 0, 0], ["N", "2c", 0, 0, 0.1524], ["N", "2d", "1/3", "2/3", 0.6057]], "relaxed_in": "r²SCAN", "starting_structure": "a calculated one, made by putting other elements into a structure from the Materials Project or the Crystallography Open Database and relaxing it with the learned potential PET-OMat"}, "values": {"electron_mass_mₑ": 0.9, "electron_masses_by_direction_mₑ": {"in the ab plane": 0.65, "along c": 3.8}, "electron_density_of_states_mass_mₑ": 1.8, "effective_density_of_conduction_states_at_300_K_per_cm3": 5.9e+19, "conduction_bottom_at": "K", "distance_to_the_next_conduction_band_eV": 1.14, "hole_mass_mₑ": 1.4, "hole_masses_by_direction_mₑ": {"in the ab plane": 3.2, "along c": 0.66}, "hole_density_of_states_mass_mₑ": 4.1, "effective_density_of_valence_states_at_300_K_per_cm3": 2.1e+20, "valence_top_at": "near k = (0.01, 0.09, 0.02)", "distance_to_the_next_valence_band_eV": 0.63}, "ground_state": {"method": "r²SCAN", "program": "dft", "energy_above_hull_meV_per_atom": 0, "magnetic_order": "none"}, "run_times": {"this_property": ["r²SCAN single point with band energies, 6 runs (7 atoms, 144 k-points): from 5 s (bands at 1 k-point) to 22 s (bands at 320 k-points) on 4 vCPUs, summing to 55 s.", "BoltzTraP2, band interpolation and Boltzmann transport (7 atoms, 2 bands, 544 irreducible k-points): 7 s on 4 vCPUs (AMD EPYC).", "Together these used 4.1 vCPU-minutes."]}}